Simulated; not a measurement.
{"formula": "Ga1.25B0.75Se3", "space_group": "Cc", "property": "random alloy", "of": {"alloy": "(Ga1-xBx)2Se3", "x": 0.375}, "method": {"name": "r²SCAN on a special quasirandom cell of 100 atoms, at 0 K and without the entropy of mixing; the gap is HSE06's without spin–orbit coupling, self-consistent on one k-point, plus what a dense mesh adds in the end members, and with degenerate band edges averaged", "program": "The DFT code, and icet 4.0 for the arrangement", "known_error": "In our tests on 150 semiconductors to which it gave 1 to 4 eV, HSE06 missed the measured gap by 0.3 eV on average, and was up to about 1 eV too narrow in ionic ones."}, "notes": ["The gap with spin–orbit coupling is HSE06's, less the 0.05 eV that the coupling takes from the end members' gaps in r²SCAN, in proportion.", "The distances are means over each shared site's 4 nearest atoms.", "B is spread evenly over 2 kinds of site, though real atoms may prefer one.", "Coordinates of k are in the reciprocal axes of the conventional cell."], "caution": "Some of these results are doubtful; see the notes after them.", "values": {"band_gap_eV": 2.1, "band_gap_with_spin_orbit_eV": 2.05, "gap_type": null, "bowing_at_this_x_eV": null, "end_members_gaps_in_this_structure_eV": {"Ga2Se3": 2.11, "B2Se3": 1.99}, "mixing_energy_meV_per_atom": 38.4, "interaction_parameter_eV_per_shared_site": 0.41, "formation_energy_eV_per_atom": -0.445, "density_g_per_cm3": 4.98, "volume_Å3_per_atom": 22.15, "volume_above_vegards_law_percent": 0.9, "mean_nearest_neighbour_distances_Å": {"Ga–Se": 2.42, "B–Se": 2.11}}, "structure": {"cell": {"a": 6.436, "b": 11.37, "c": 6.381, "beta": 108.45}, "sites": [[{"Ga": 0.625, "B": 0.375}, "4a", 0, 0.0862, 0], [{"Ga": 0.625, "B": 0.375}, "4a", 0.0314, 0.2482, 0.5015], ["Se", "4a", 0.138, 0.4078, 0.3678], ["Se", "4a", 0.1477, 0.2526, 0.8847], ["Se", "4a", 0.1527, 0.0776, 0.3835]], "relaxed_in": "r²SCAN", "starting_structure": "one between the relaxed Ga2Se3 and B2Se3, both begun in the structure of Ga2Se3, which is a measured one from the Crystallography Open Database"}, "ground_state": {"method": "r²SCAN", "program": "dft", "energy_above_hull_meV_per_atom": 74}, "notes_on_the_results": {"notes": ["The conduction bottom has only 50% of its weight near k = (0.36, 1, −0.37), unlike an end member's, so the gap counts as neither direct nor indirect. It may be narrower in a larger cell.", "The bowing has no value, since a band edge is unlike the end members'. Taken as they stand, the gaps would give 0.97 eV.", "That figure is of the gap from Γ to near k = (0.36, 1, −0.37), which is 2.42 eV in Ga2Se3 and 2.17 in B2Se3.", "Among measured and predicted phases the hull is of Ga2Se3 (Cc), BSe2 (P2_1/c) and BSe (C2/m), and lies 36 meV per atom below the end members in this structure, from which the mixing energy is taken.", "The structure is the supercell's average, in Ga2Se3's symmetry, and the atoms lie up to 0.48 Å from its sites. A learned potential took the relaxation's first steps, and DFT finished it.", "The formation energy is relative to α-rhombohedral B, α-Ga and trigonal Se."]}, "run_times": {"this_property": ["r²SCAN single point, 2 runs (10 atoms): 22 s (36 k-points, spin-polarised) and 80 s (180 k-points) on 4 vCPUs.", "r²SCAN relaxation (10 atoms, 36 k-points, 5 steps): 20 s on 4 vCPUs (Intel Xeon 6975P-C).", "r²SCAN single point with band energies, 2 runs (10 atoms, 36 k-points): 6 s (bands at 5 k-points) and 14 s (bands at 68 k-points) on 4 vCPUs (AMD EPYC).", "The learned potential PET-MAD, first guess at the structure, which DFT may not use (10 atoms): 14 s on 4 vCPUs (AMD EPYC).", "r²SCAN single point, 4 runs (10 atoms): from 15 s (80 k-points) to 26 s (240 k-points) on 4 vCPUs, summing to 90 s.", "r²SCAN relaxation (10 atoms, 60 k-points, 6 steps): 30 s on 4 vCPUs (Intel Xeon).", "r²SCAN relaxation (100 atoms, 2×2×2 k-mesh, 6 steps): 91 s on 16 vCPUs (AMD EPYC).", "r²SCAN single point with band energies, 4 runs (10 atoms): from 6 s (10 k-points, bands at 5 k-points) to 36 s (60 k-points, bands at 94 k-points) on 4 vCPUs (Intel Xeon), summing to 64 s.", "r²SCAN single point with band energies (100 atoms, 1 k-point, bands at 6 k-points): 35 s on 16 vCPUs (AMD EPYC).", "The learned potential PET-MAD, relaxations of the shaken end members, with the choice of their supercell (100 atoms): 48 s on 4 vCPUs (AMD EPYC).", "HSE06 single point with band energies, 4 runs (10 atoms, bands at 5 k-points): from 16 s (10 k-points) to 89 s (36 k-points) on 16 vCPUs, summing to 2.3 min.", "icet and the learned potential PET-MAD, search for a special quasirandom structure, and its relaxation to start DFT from (100 atoms): 2.1 min on 4 vCPUs (AMD EPYC).", "r²SCAN+SOC single point with band energies, 2 runs (10 atoms, 10 k-points, bands at 5 k-points): 22 to 47 s each on 4 vCPUs (Intel Xeon).", "HSE06 single point with unfolded bands (100 atoms, 1 k-point, bands at 4 k-points): 39 min on 32 vCPUs (Intel Xeon).", "Together these used 23 vCPU-hours.", "Its runs, timed or not, include those on its pure end members."]}}